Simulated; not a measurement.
{"formula": "Nb4AlC3", "space_group": "P6_3/mmc", "property": "Seebeck coefficient against doping and temperature", "of": {"carriers": "holes"}, "method": {"name": "Boltzmann equation at a constant relaxation time, on HSE06's bands with spin–orbit coupling, as our own script fitted them to its levels and r²SCAN's", "program": "The DFT code and BoltzTraP2 26.3.1", "known_error": "In our tests on five undoped semimetals at 300 K, it had the wrong sign in two, and missed the measured coefficients by 8 to 79 μV/K, while it gave another, Fe₂VAl, a false gap of about 1 eV. In later tests with the DFT code on ScAs and WSi₂, whose bands overlap by over 1 eV, it had the right signs, and missed their small coefficients by up to 7 μV/K. Our only test on a doped crystal whose bands overlap by over 0.1 eV in r²SCAN was Cu₃SbSe₄, which is really a semiconductor, and there it missed measured coefficients by up to 370 μV/K. Our checks add no k-points between the lines that a note describes, so a value can occasionally be off by several times what they show, above all where many bands cross near an edge, as in a supercell."}, "notes": ["Each mass is that of one parabolic band with as many holes and the same conductivity or Seebeck coefficient. Those are of the holes alone, and count the undoped crystal's own among them. The Seebeck mass is null where no such band was found.", "The values without an axis are for grains of all orientations side by side.", "While one sign of carrier conducts, the coefficient depends on how the relaxation time changes with energy, and not on its length. The second set of values has scattering in proportion to the density of states, which in doped crystals missed measurements by more, nearly always falling short, and sometimes had the wrong sign. Among undoped semimetals it had the measured sign in CoSi, NbP, NbAs, TaAs and ScAs, but on r²SCAN's bands not in Fe₂VAl.", "Doping only moves the Fermi level in the static crystal's bands, which is crude at 10²¹ per cm³. Phonon drag and polarons are left out, and whether the crystal can be so doped or so heated isn't calculated."], "caution": "Some of these results are doubtful; see the notes after them.", "structure": {"cell": {"a": 3.142, "c": 24.278}, "sites": [["Nb", "4e", 0, 0, 0.157], ["Nb", "4f", "1/3", "2/3", 0.0551], ["Al", "2c", "1/3", "2/3", 0.25], ["C", "2a", 0, 0, 0], ["C", "4f", "1/3", "2/3", 0.6083]], "relaxed_in": "r²SCAN", "starting_structure": "a calculated one from the Materials Project"}, "values": {"net_doping_per_cm3": [1e+18, 1e+19, 1e+20, 1e+21], "seebeck_coefficient_microvolt_per_K": {"300 K": [-14, -14, -14, -13], "600 K": [-27, -27, -27, -25], "900 K": [-38, -38, -37, -36]}, "seebeck_coefficient_with_scattering_by_density_of_states_microvolt_per_K": {"300 K": [1, 1, 1, 2], "600 K": [-2, -2, -2, -5], "900 K": [-8, -8, -8, -9]}, "seebeck_coefficient_by_axis_microvolt_per_K": {"a": {"300 K": [-12, -12, -12, -12], "600 K": [-25, -25, -24, -23], "900 K": [-34, -34, -34, -33]}, "c": {"300 K": [-22, -21, -21, -20], "600 K": [-40, -40, -40, -39], "900 K": [-55, -55, -55, -55]}}, "conductivity_over_relaxation_time_1e18_per_ohm_m_s": {"300 K": [210, 210, 210, 190], "600 K": [210, 210, 210, 190], "900 K": [210, 210, 210, 190]}, "conductivity_over_relaxation_time_by_axis_1e18_per_ohm_m_s": {"a": {"300 K": [270, 270, 260, 240], "600 K": [270, 270, 270, 240], "900 K": [270, 270, 270, 250]}, "c": {"300 K": [93, 93, 92, 80], "600 K": [95, 95, 94, 82], "900 K": [97, 97, 96, 84]}}, "undoped_seebeck_coefficient_microvolt_per_K": {"300 K": -14, "600 K": -27, "900 K": -38}, "undoped_seebeck_coefficient_with_scattering_by_density_of_states_microvolt_per_K": {"300 K": 1, "600 K": -2, "900 K": -8}, "undoped_seebeck_coefficient_by_axis_microvolt_per_K": {"a": {"300 K": -12, "600 K": -25, "900 K": -34}, "c": {"300 K": -22, "600 K": -40, "900 K": -55}}, "undoped_conductivity_over_relaxation_time_1e18_per_ohm_m_s": {"300 K": 210, "600 K": 210, "900 K": 210}, "undoped_conductivity_over_relaxation_time_by_axis_1e18_per_ohm_m_s": {"a": {"300 K": 270, "600 K": 270, "900 K": 270}, "c": {"300 K": 93, "600 K": 95, "900 K": 97}}, "undoped_carriers_of_each_sign_per_cm3": {"300 K": 6.2e+21, "600 K": 6.2e+21, "900 K": 6.1e+21}, "fermi_level_below_the_valence_band_top_eV": {"300 K": [1.04, 1.04, 1.04, 1.09], "600 K": [1.04, 1.04, 1.05, 1.1], "900 K": [1.05, 1.05, 1.06, 1.1]}, "conductivity_mass_in_electron_masses": {"300 K": [2.5, 2.5, 2.5, 2.8], "600 K": [2.5, 2.5, 2.5, 2.7], "900 K": [2.4, 2.4, 2.5, 2.6]}, "seebeck_mass_in_electron_masses": {"300 K": [null, null, null, null], "600 K": [null, null, null, null], "900 K": [null, null, null, null]}, "overlap_of_these_bands_eV": 1.8}, "ground_state": {"method": "r²SCAN", "program": "dft", "energy_above_hull_meV_per_atom": 10, "magnetic_order": "none"}, "notes_on_the_results": {"notes": ["The bands are r²SCAN's, corrected by a fit to HSE06's own levels at 48 k-points. Near the edges the fit misses a point that is left out of it by about 15 meV, on average.", "The bands have an overlap of 1.80 eV, against an overlap of 1.57 eV in r²SCAN with spin–orbit coupling. A narrow gap or an overlap can change much with the method, and these results with it. HSE06 was made self-consistent on a thin k-mesh, which can widen a narrow gap by about 0.05 eV.", "The sums count the calculated bands' states within 1.2 eV of the band edges, with BoltzTraP2's limit on the Fermi function's argument (fd._FD_XMAX) set to 60. For the second set, our script finds the mean squared velocity at each energy in bins of 0.005 meV, on up to eight randomly shifted k-meshes.", "BoltzTraP2 interpolated the bands from 2,430 k-points that symmetry leaves distinct, and misses further points in and around the overlap by about 6 meV. The crystal's lattice planes lie up to 24.3 Å apart, so each k-point near a band edge was put on a line of 16 across the zone, at right angles to those planes. As a check, the sums were repeated with lines of half as many, and with a Fourier series that is smoother from one line to the next, and on a coarser mesh of the interpolated bands, each time with other random shifts. That changes the given tables of Seebeck coefficients and conductivities by 5% or less, with a coefficient's size taken as at least 86 μV/K and at most 500.", "If the real crystal has a gap, even HSE06 may leave it too narrow or closed, since the structure was relaxed without one, which can move the bonds that set it.", "The undoped crystal's own electrons and holes change the coefficient by 10 μV/K or more up to 10²¹ per cm³ at 300 K, up to 10²¹ at 600 K and up to 10²¹ at 900 K, and the second set's often at heavier doping and lower temperature too. Those values, of which some even have their sign reversed, hang on the overlap, and on giving electrons and holes the same relaxation time.", "The undoped values hang on the overlap, and the coefficient above all on the assumption that electrons and holes have the same relaxation time. At 300 K the two sets disagree even in its sign, so the bands alone don't settle it.", "No doping that was calculated gives the coefficient the carriers' own sign, so they have no power factor."]}, "run_times": {"this_property": ["r²SCAN+SOC single point with band energies, 32 runs (16 atoms, 338 k-points): from 17 s (bands at 4 k-points) to 6.8 min (bands at 92 k-points) on 16 vCPUs, summing to 53 min.", "Gaussian-process model of a hybrid's correction to the bands, 4 runs: 2 s each on 4 vCPUs (Intel Xeon), summing to 8 s.", "HSE06+SOC single point with band energies, 4 runs (16 atoms, 27 k-points, light settings): from 6.4 min (bands at 9 k-points) to 14 min (bands at 12 k-points) on 16 vCPUs, summing to 34 min.", "BoltzTraP2, band interpolation and Boltzmann transport, 4 runs (16 atoms, 24 bands): from 3.1 min to 4.8 min (both of those: 2,430 irreducible k-points) on 4 vCPUs (AMD EPYC), summing to 16 min.", "Together these used 24 vCPU-hours."]}}